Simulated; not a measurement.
{"formula": "MgGeTe2", "space_group": "R-3m", "property": "point defect", "of": {"defect": "Ge on Mg's site"}, "method": {"name": "HSE06 supercell at one k-point, with the atoms held where r²SCAN+rVV10 left them after a search in PBEsol, and corrected for its size", "program": "VASP 6.6.1, with our DFT code for the band gap and the permittivities, and pydefect 0.10.1 for the correction"}, "notes": ["Charges from +2 to 0 were calculated, in a supercell of 48 atoms whose images lie 11.1 Å apart. There, at one mean-value k-point, away from Γ, VASP relaxed ten defect structures with PBEsol, and then, with r²SCAN+rVV10, the best at each charge that the defect held. A relaxation stops, often at its first step in the second functional, once it is predicted to gain under 4 meV more in the first or 8 meV in the second, and that gain is counted. One that runs out of steps may have up to 50 meV left. The size correction (after Kumagai and Oba) uses a static permittivity of 61 to over 200 by axis.", "Only the nearest neighbours are listed, so longer bonds may be left out."], "caution": "Some of these results are doubtful; see the notes after them.", "structure": {"cell": {"a": 4.226, "c": 20.531}, "sites": [["Mg", "3a", 0, 0, 0], ["Ge", "3b", 0, 0, 0.5], ["Te", "6c", 0, 0, 0.2508]], "relaxed_in": "r²SCAN+rVV10", "starting_structure": "a calculated one from the Alexandria database"}, "values": {"host_band_gap_eV": 0.63, "stable_charges": [0], "further_charges_may_be_stable": true, "transition_levels": []}, "ground_state": {"method": "r²SCAN+rVV10", "program": "our DFT code", "energy_above_hull_meV_per_atom": 80, "magnetic_order": "none"}, "notes_on_the_results": {"notes": ["VASP then ran HSE06 on one of the defect's structures and on the perfect cell, with the atoms held. Those are the states that were stable in r²SCAN or might become so, and the hybrid hasn't tested any other charge. The valence-band top is the perfect cell's highest level, moved by r²SCAN's step from its k-point to the true top, and the gap of 0.6 eV is HSE06's by our DFT code. These values leave out spin–orbit coupling, which narrows the ground state's gap by 0.07 eV.", "The defect is neutral at every Fermi level, with no level found in the gap. No positive state was found to be stable in the gap. No negative state was found to be stable in the gap.", "Counting from the valence-band top, the study from r²SCAN+rVV10's energies, in the same gap, has no level in the gap.", "At a charge of 0, it has 6 Te at 2.93 to 2.97 Å, where Mg had 6 Te at 2.97 Å.", "No run was made at a negative charge, since the search stops where PBEsol shows no level of the defect's own for more electrons, so such a state isn't ruled out.", "The remaining notes are on the crystal's structure and ground state.", "In r²SCAN+rVV10, a gap as narrow as this crystal's is often half the real one, or less."], "on_the_method": {"known_error": "This sort of defect wasn't checked systematically, but donors' levels deeper than 0.1 eV were 0.3 eV from measured ones on average, and anion vacancies' 0.5 eV."}}, "run_times": {"this_property": ["Our DFT code, r²SCAN single point, 2 runs (4 atoms): 5 s (108 k-points) and 5 s (392 k-points) on 4 vCPUs (AMD EPYC).", "Our DFT code, r²SCAN single point with band energies, 5 runs (4 atoms): from 5 s (242 k-points, bands at 19 k-points) to 9 s (242 k-points, bands at 150 k-points) on 4 vCPUs, summing to 33 s.", "Our DFT code, HSE06 single point with band energies (4 atoms, 196 k-points, bands at 7 k-points): 70 s on 16 vCPUs (Intel Xeon).", "Our DFT code, r²SCAN DFPT Γ-point phonons, permittivity and Born charges with their ground state (4 atoms, 196 k-points, 784-point k-mesh for the density and further k-points of its own for the field's response): 92 s on 4 vCPUs (Intel Xeon).", "Our DFT code, r²SCAN DFPT Γ-point phonons with their ground state (4 atoms, 500 k-points): 17 s on 16 vCPUs (Intel Xeon).", "pydefect, finite-size charge corrections, 5 runs: 2 to 3 s each on 4 vCPUs (AMD EPYC), summing to 14 s.", "Its runs, timed or not, include those on the perfect crystal, and the semilocal search for the defect's structures."]}}